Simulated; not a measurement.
{"formula": "NbPt2Zn", "space_group": "P4/mmm", "property": "electric field gradients and quadrupole couplings", "method": {"name": "r²SCAN", "program": "our DFT code", "known_error": "These runs use's own PAW data, which differ from the ground state's."}, "notes": ["The gradients are for atoms at rest. Vzz is the tensor's principal value of largest size. A coupling is the size of eQVzz/h, for the isotope's tabulated quadrupole moment Q (Stone, IAEA, INDC(NDS)-0833, 2021).", "Spin–orbit coupling is left out, which can move the gradients at and beside Pt. In our tests it moved some heavy elements' by next to nothing, and Bi's in Bi₂Se₃ by over half.", "We haven't compared a gradient at Pt with measurement, so the known error doesn't cover it."], "caution": "Some of these results are doubtful; see the notes after them.", "values": {"sites": {"Nb": {"Vzz_1e21_V_per_m2": null}, "Pt": {"Vzz_1e21_V_per_m2": 3.45, "asymmetry": 0.0, "Vzz_axis": "along c"}, "Zn": {"Vzz_1e21_V_per_m2": -0.29, "asymmetry": 0.0, "isotope": "67Zn", "quadrupole_coupling_size_MHz": 0.867, "highest_NQR_line_MHz": 0.26}}}, "structure": {"cell": {"a": 2.842, "c": 7.508}, "sites": [["Nb", "1a", 0, 0, 0], ["Pt", "2h", 0.5, 0.5, 0.263], ["Zn", "1b", 0, 0, 0.5]], "relaxed_in": "r²SCAN", "starting_structure": "a calculated one from the Open Quantum Materials Database"}, "ground_state": {"method": "r²SCAN", "program": "our DFT code", "energy_above_hull_meV_per_atom": 0, "magnetic_order": "none"}, "repeats": [{"of": "a calculation of field gradients", "report": ["Where the record gives no value, any figure that this repeat has for it isn't a value either.", "Electric field gradients at Pt, by VASP in r²SCAN, for the crystal at rest. Vzz is the tensor's principal value of largest size, in 10²¹ V/m², and η its asymmetry. Every atom is held where it was in our DFT code's calculation of the field gradients.", "Pt: Vzz = +5.35 along c and η = 0.", "Vzz at other sites: Nb −0.79, Zn −0.23.", "Spin–orbit coupling is left out, which can move the gradients at and beside Pt.", "The number of sites follows from the structure, which the repeat holds, so it isn't checked.", "In our repeats of about 150 crystals, VASP's gradients of over 10²¹ V/m² at Os to Hg differed in size from those of our DFT code by a median 19%, and were the larger four times in five."]}], "notes_on_the_results": {"notes": ["In 10²¹ V/m², Vzz comes out as −0.08 (asymmetry 0.00) at Nb. That isn't given as a value, since it changes much with the k-points.", "By Löwdin's projections in our DFT code, Pt's d orbitals hold 9.05 electrons, and dxy + dx²−y² − (dxz + dyz)/2 − dz² is −0.04, with z along the axis of Vzz. These counts move charge from anions to cations, so they compare only between sites with like neighbours, and to about 0.03 electron. A positive imbalance makes Vzz more positive, but uneven p orbitals, which aren't counted, often outweigh it.", "The gradient at Pt is what is left of large parts that cancel.", "At Zn, a coarser mesh of k-points may change the gradient by up to a quarter, or by 0.04 × 10²¹ V/m² where it is small."]}, "run_times": {"this_property": ["Our DFT code, r²SCAN single point with electric field gradients (4 atoms, 16,820 k-points): 1.9 min on 4 vCPUs (Intel Xeon).", "Our DFT code, r²SCAN single point with electric field gradients on a coarser k-mesh as a check (4 atoms, 6,400 k-points): 31 s on 4 vCPUs (Intel Xeon).", "Our DFT code, r²SCAN single point (4 atoms, 3,468 k-points): 23 s on 4 vCPUs (AMD EPYC).", "Together these used 11 vCPU-minutes."]}}